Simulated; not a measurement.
{"formula": "NiTeO2", "space_group": "R-3m", "property": "magnetocrystalline anisotropy and orbital moments", "method": {"name": "r²SCAN with spin–orbit coupling, by second variation with a local stand-in for r²SCAN's exchange–correlation kernel in the spins' response", "program": "dft", "known_error": "On 20 ferromagnetic metals in our tests, given their measured structures and orders, it had the measured easy direction for 15 and the anisotropy constant within a factor of two for 10, but another order can reverse its sign."}, "notes": ["These values belong to the calculated collinear order, which may well not be the real one, and another order would have others.", "The finest k-mesh has 2,888 points, with 69 empty bands and a smearing of 0.1 eV.", "The remaining notes are on the crystal's structure and ground state.", "r²SCAN+U can choose the wrong magnetic order, or give one to a crystal that really has none."], "caution": "The crystal's structure or ground state is in some doubt; see the notes after the results.", "values": {"anisotropy_constant_MJ_per_m3": null}, "structure": {"cell": {"a": 3.156, "c": 18.549}, "sites": [["Ni", "3a", 0, 0, 0], ["Te", "3b", 0, 0, 0.5], ["O", "6c", 0, 0, 0.3892]], "relaxed_in": "r²SCAN+U (U = 2.4 eV on Ni)", "starting_structure": "a calculated one from the Alexandria database"}, "ground_state": {"method": "r²SCAN+U", "program": "dft", "energy_above_hull_meV_per_atom": 202, "magnetic_order": "antiferromagnetic", "kind_of_order_is_decided_in_this_method": false}, "notes_on_the_results": {"notes": ["None of the figures below is given as a value, since it is an oxide or a halide that comes out as a metal, which is often false and then spoils the anisotropy.", "Spin–orbit coupling is added to the collinear state by second variation. In r²SCAN the spin moments within atomic spheres are Ni ±1.60, O ±0.09 μB. This calculation leaves out the U, so its moments and gap differ from the ground state's.", "The easy axis comes out as c. Spins at right angles to it, along a, cost 0.0232 meV per magnetic atom more, so K = 0.070 MJ/m³, to within about 0.049 from the k-points and their smearing.", "Orbital moments within atomic spheres, in second variation, with the spins along c and then along a, and positive where parallel to the atom's spin: Ni 0.082 and 0.084; O −0.001 and −0.003 μB.", "In the calculated order, spins are parallel out to 6.31 Å, and opposed in all of the Ni–Ni pairs at 6.45 Å and in all at 7.18 Å. The real crystal's pattern can be another.", "The remaining notes are on the crystal's structure and ground state.", "The magnetic order is undecided, since the lowest states are too close to rank with confidence.", "The crystal comes out as a metal with its U, which suits insulators: a U favours moments, and an order of charges or orbitals that would open a gap can be missed."]}, "run_times": {"this_property": ["r²SCAN single point with force-theorem magnetic anisotropy (8 atoms, 361 k-points, spin-polarised): 58 s on 4 vCPUs (Intel Xeon).", "r²SCAN single point with force-theorem magnetic anisotropy (8 atoms, 361 k-points, 2,888-point k-mesh for the non-self-consistent bands, spin-polarised): 69 s on 16 vCPUs (Intel Xeon).", "pymatgen, Ewald sums of magnetic dipoles: 1 s on 4 vCPUs (Intel Xeon).", "Together these used 22 vCPU-minutes."]}}